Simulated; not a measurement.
{"formula": "Hf5Ge3", "space_group": "P6_3/mcm", "property": "Raman spectrum", "method": {"name": "harmonic modes at Γ, from force constants by perturbation theory in r²SCAN", "program": "The DFT code, with our own scripts for the modes and their symmetries", "known_error": "In our tests on 8 metals, half of 23 measured Raman lines were met within 2.1%, but three were 13 to 15% off."}, "notes": ["Only a few kinds of bond are examined in naming a mode's motion, so it may also stretch others.", "The lines' areas aren't calculated.", "The k-points can move a metal's low modes far: in our tests a denser mesh raised one by half in one metal, and made a large imaginary one real in another.", "The values leave out spin–orbit coupling."], "caution": "Some of these results are doubtful; see the notes after them.", "values": {"lines_allowed_by_symmetry": 10, "strongest_line_cm-1": null, "strongest_line_percent_of_area": null, "strongest_line_efficiency_1e-9_per_cm_per_sr": null, "total_efficiency_1e-9_per_cm_per_sr": null, "lines": [{"frequency_cm-1": 76, "symmetry": "E1g", "kinetic_energy_and_motion": "Hf 79%, Ge 21%"}, {"frequency_cm-1": 91, "symmetry": "E2g", "kinetic_energy_and_motion": "Hf 98%"}, {"frequency_cm-1": 106, "symmetry": "E2g", "kinetic_energy_and_motion": "Hf 78%, Ge 22%"}, {"frequency_cm-1": 109, "symmetry": "A1g", "kinetic_energy_and_motion": "Hf 91%"}, {"frequency_cm-1": 115, "symmetry": "E1g", "kinetic_energy_and_motion": "Hf 89%"}, {"frequency_cm-1": 137, "symmetry": "E2g", "kinetic_energy_and_motion": "Hf 92%"}, {"frequency_cm-1": 193, "symmetry": "E1g", "kinetic_energy_and_motion": "Ge 68%, Hf 32%; stretches Hf–Ge"}, {"frequency_cm-1": 210, "symmetry": "A1g", "kinetic_energy_and_motion": "Ge 91%; stretches Hf–Ge"}, {"frequency_cm-1": 222, "symmetry": "E2g", "kinetic_energy_and_motion": "Ge 81%, Hf 19%; stretches Hf–Ge"}, {"frequency_cm-1": 236, "symmetry": "E2g", "kinetic_energy_and_motion": "Ge 87%; stretches Hf–Ge"}], "optical_modes_by_where_symmetry_allows_them": {"Raman": "2A1g + 3E1g + 5E2g", "infrared": "2A2u + 4E1u", "neither Raman nor infrared": "3A2g + B1g + 3B1u + 2B2g + 2B2u + 3E2u"}}, "structure": {"cell": {"a": 7.96, "c": 5.53}, "sites": [["Hf", "4d", "1/3", "2/3", 0], ["Hf", "6g", 0.2525, 0, 0.25], ["Ge", "6g", 0.6109, 0, 0.25]], "relaxed_in": "r²SCAN", "starting_structure": "a calculated one from the Materials Project"}, "ground_state": {"method": "r²SCAN", "program": "dft", "energy_above_hull_meV_per_atom": 8, "magnetic_order": "none"}, "notes_on_the_results": {"notes": ["In r²SCAN the crystal has no gap, so any laser would be in resonance.", "A separate calculation of its harmonic spectrum, by frozen waves, found no imaginary mode at its own wavevectors."]}, "run_times": {"this_property": ["r²SCAN DFPT Γ-point phonons with their ground state (16 atoms, 441 k-points): 73 min on 16 vCPUs (AMD EPYC)."]}}